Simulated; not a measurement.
{"formula": "Rb2PdSe2", "space_group": "Immm", "property": "surface energy and band edges", "of": {"face": "(0 0 1)", "termination": "Rb, with PdSe2 at 1.95 Å beneath it as cut"}, "method": {"name": "r²SCAN+rVV10 on a slab, with HSE06 for the band edges that are marked so", "program": "dft", "known_error": "In our tests on ten faces, ionisation energies were on average 0.4 eV off in HSE06 and 0.8 in r²SCAN, and up to 1.1 and 1.7 too low (MgO), and seven faces' affinities 0.3 and 0.4 eV off on average, and up to 0.9 and 1.2; the surface energy is untested."}, "notes": ["The band edges are the crystal's own, and leave out the face's states in the gap.", "The cut breaks 13.9 Rb–Se (3.47 Å) bonds per nm², for the two new faces together.", "The slab is bare and stoichiometric. A learned potential (PET-OMat) chose its cut and starting positions, from which r²SCAN+rVV10 relaxed it, with its middle held. A reconstruction may have been missed.", "The remaining notes are on the crystal's structure and ground state.", "The gap in r²SCAN+rVV10 is typically 20 to 30% too narrow, by our tests."], "caution": "The crystal's structure or ground state is in some doubt; see the notes after the results.", "values": {"surface_energy_J_per_m2": 0.5, "ionisation_energy_eV": 2.33, "electron_affinity_eV": 1.21, "ionisation_energy_hse06_eV": 2.71, "electron_affinity_hse06_eV": 0.88, "gap_at_face_eV": 0.96, "filled_surface_states_above_valence_top_eV": 0.16, "tensile_surface_stress_averaged_over_directions_N_per_m": 0.2, "outer_atoms_move_out_from_slab_middle_A": {"Rb": -0.23}}, "structure": {"cell": {"a": 3.786, "b": 7.589, "c": 10.032}, "sites": [["Rb", "4i", 0, 0, 0.3054], ["Pd", "2b", 0, 0.5, 0.5], ["Se", "4g", 0, 0.2147, 0]], "relaxed_in": "r²SCAN+rVV10", "starting_structure": "a calculated one from the Materials Project", "slab": {"atoms": 20, "thickness_A": 20.1, "surface_cell": {"a": 3.79, "b": 7.59, "gamma": 90.0}}}, "ground_state": {"method": "r²SCAN+rVV10", "program": "dft", "energy_above_hull_meV_per_atom": 0, "magnetic_order": "none"}, "notes_on_the_results": {"notes": ["The remaining notes are on the crystal's structure and ground state.", "Learned potentials relaxed some other structures of this formula and put them higher, and DFT didn't calculate them, so one may still be lower."]}, "run_times": {"this_property": ["The learned potential PET-OMat, first guess at the structure, which DFT may not use (5 atoms): 8 s on 4 vCPUs (Intel Xeon).", "The learned potential PET-OMat, screening and relaxations of candidate slabs, 3 runs (at most 128 atoms): from 21 s (1 face) to 2.0 min (13 faces) on 16 vCPUs (AMD EPYC), summing to 2.9 min.", "r²SCAN+rVV10 relaxation in a fixed cell, 2 runs (15 atoms, 15 k-points, cell with vacuum): 32 s (4 steps) and 1.8 min (5 steps) on 4 vCPUs.", "r²SCAN+rVV10 relaxation in a fixed cell, 4 runs (cell with vacuum): from 15 s (20 atoms, 15 k-points, 2 steps) to 52 s (30 atoms, 18 k-points, 5 steps) on 16 vCPUs (Intel Xeon), summing to 1.8 min.", "r²SCAN+rVV10 single point, 9 runs: from 5 s (5 atoms, 144 k-points) to 41 s (20 atoms, 10 k-points, cell with vacuum) on 4 vCPUs, summing to 3.2 min.", "r²SCAN+rVV10 single point, 3 runs (cell with vacuum): from 15 s (20 atoms, 36 k-points) to 35 s (30 atoms, 24 k-points) on 16 vCPUs (Intel Xeon), summing to 70 s.", "r²SCAN+rVV10 single point with band energies, 3 runs (cell with vacuum): from 18 s (20 atoms, 36 k-points, bands at 32 k-points) to 49 s (30 atoms, 24 k-points, bands at 21 k-points) on 16 vCPUs (Intel Xeon), summing to 89 s.", "r²SCAN+rVV10 single point with band energies, 2 runs (5 atoms, bands at 1 k-point): 6 s (135 k-points) and 8 s (60 k-points) on 4 vCPUs (Intel Xeon).", "HSE06 single point with band energies (5 atoms, 135 k-points, bands at 6 k-points): 18 s on 16 vCPUs (Intel Xeon).", "HSE06 single point, 3 runs (cell with vacuum): from 28 s (15 atoms, 8 k-points) to 83 s (20 atoms, 10 k-points) on 16 vCPUs (Intel Xeon), summing to 2.5 min.", "Together these used 3.1 vCPU-hours.", "These runs were for 3 cuts of its faces together."]}}